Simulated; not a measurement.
{"formula": "BaMg30CoO32", "space_group": "P4/mmm", "property": "electric field gradients and quadrupole couplings", "method": {"name": "r²SCAN+U (U = 2.3 eV on Co)", "program": "dft", "known_error": "In our tests on 74 crystals, none a known magnet or with a U, 83 quadrupole couplings lay typically 10% from the measured ones, but small ones can be far off, and in four salts with nearly degenerate d orbitals Fe's Mössbauer splittings were mostly 1.6 to 3 times too large."}, "notes": ["The gradients are for atoms at rest. Vzz is the tensor's principal value of largest size. A coupling is the size of eQVzz/h, for the isotope's tabulated quadrupole moment Q (Stone, IAEA, INDC(NDS)-0833, 2021). A site's number counts its element's sites in the structure's order.", "The remaining notes are on the crystal's structure and ground state.", "In our tests on oxides, the gap in r²SCAN with a U missed measured ones by 0.5 eV on average, and was about as often too wide as too narrow.", "r²SCAN+U can choose the wrong magnetic order, or give one to a crystal that really has none."], "caution": "Some of these results are doubtful; see the notes after them.", "values": {"sites": {"Ba": {"Vzz_1e21_V_per_m2": 1.96, "asymmetry": 0.66, "isotope": "137Ba", "quadrupole_coupling_size_MHz": 11.2, "highest_NQR_line_MHz": 5.98}, "Mg1": {"Vzz_1e21_V_per_m2": 0.7, "asymmetry": 0.0, "isotope": "25Mg", "quadrupole_coupling_size_MHz": 3.35, "highest_NQR_line_MHz": 1.0}, "Mg2": {"Vzz_1e21_V_per_m2": 0.023, "asymmetry": 0.32, "isotope": "25Mg", "quadrupole_coupling_size_MHz": 0.111, "highest_NQR_line_MHz": 0.033}, "Mg3": {"Vzz_1e21_V_per_m2": 0.97, "asymmetry": 0.62, "isotope": "25Mg", "quadrupole_coupling_size_MHz": 4.68, "highest_NQR_line_MHz": 1.32}, "Mg4": {"Vzz_1e21_V_per_m2": -4.68, "asymmetry": 0.04, "isotope": "25Mg", "quadrupole_coupling_size_MHz": 22.5, "highest_NQR_line_MHz": 6.76}, "Mg5": {"Vzz_1e21_V_per_m2": 0.42, "asymmetry": 0.82, "isotope": "25Mg", "quadrupole_coupling_size_MHz": 2.02, "highest_NQR_line_MHz": 0.552}, "Mg6": {"Vzz_1e21_V_per_m2": -0.132, "asymmetry": 0.43, "isotope": "25Mg", "quadrupole_coupling_size_MHz": 0.636, "highest_NQR_line_MHz": 0.184}, "Mg7": {"Vzz_1e21_V_per_m2": 0.37, "asymmetry": 0.93, "isotope": "25Mg", "quadrupole_coupling_size_MHz": 1.79, "highest_NQR_line_MHz": 0.479}, "Mg8": {"Vzz_1e21_V_per_m2": 0.173, "asymmetry": 0.9, "isotope": "25Mg", "quadrupole_coupling_size_MHz": 0.83, "highest_NQR_line_MHz": 0.223}, "Co": {"Vzz_1e21_V_per_m2": 12.8, "asymmetry": 0.24, "Vzz_axis": "at right angles to c", "isotope": "59Co", "quadrupole_coupling_size_MHz": 130, "highest_NQR_line_MHz": 27.7}, "O1": {"Vzz_1e21_V_per_m2": -2.57, "asymmetry": 0.51, "isotope": "17O", "quadrupole_coupling_size_MHz": 1.59, "highest_NQR_line_MHz": 0.456}, "O2": {"Vzz_1e21_V_per_m2": -0.42, "asymmetry": 0.05, "isotope": "17O", "quadrupole_coupling_size_MHz": 0.259, "highest_NQR_line_MHz": 0.078}, "O3": {"Vzz_1e21_V_per_m2": 1.08, "asymmetry": 0.22, "isotope": "17O", "quadrupole_coupling_size_MHz": 0.667, "highest_NQR_line_MHz": 0.198}, "O4": {"Vzz_1e21_V_per_m2": -5.54, "asymmetry": 0.01, "isotope": "17O", "quadrupole_coupling_size_MHz": 3.43, "highest_NQR_line_MHz": 1.03}, "O5": {"Vzz_1e21_V_per_m2": -0.73, "asymmetry": 0.7, "isotope": "17O", "quadrupole_coupling_size_MHz": 0.451, "highest_NQR_line_MHz": 0.126}, "O6": {"Vzz_1e21_V_per_m2": 0.95, "asymmetry": 0.3, "isotope": "17O", "quadrupole_coupling_size_MHz": 0.587, "highest_NQR_line_MHz": 0.173}, "O7": {"Vzz_1e21_V_per_m2": -0.39, "asymmetry": 0.17, "isotope": "17O", "quadrupole_coupling_size_MHz": 0.241, "highest_NQR_line_MHz": 0.072}, "O8": {"Vzz_1e21_V_per_m2": 0.25, "asymmetry": 0.03, "isotope": "17O", "quadrupole_coupling_size_MHz": 0.154, "highest_NQR_line_MHz": 0.046}}}, "structure": {"cell": {"a": 8.555, "c": 8.533}, "sites": [["Ba", "1a", 0, 0, 0], ["Mg", "1c", 0.5, 0.5, 0], ["Mg", "1d", 0.5, 0.5, 0.5], ["Mg", "2e", 0, 0.5, 0.5], ["Mg", "2f", 0, 0.5, 0], ["Mg", "4j", 0.2572, 0.2572, 0], ["Mg", "4k", 0.2501, 0.2501, 0.5], ["Mg", "8s", 0.2582, 0, 0.2572], ["Mg", "8t", 0.2509, 0.5, 0.2511], ["Co", "1b", 0, 0, 0.5], ["O", "2g", 0, 0, 0.2775], ["O", "2h", 0.5, 0.5, 0.2513], ["O", "4i", 0, 0.5, 0.2548], ["O", "4l", 0.2785, 0, 0], ["O", "4m", 0.2599, 0, 0.5], ["O", "4n", 0.2556, 0.5, 0], ["O", "4o", 0.252, 0.5, 0.5], ["O", "8r", 0.2493, 0.2493, 0.2497]], "relaxed_in": "r²SCAN+U (U = 2.3 eV on Co)", "starting_structure": "a calculated one from the Materials Project"}, "ground_state": {"method": "r²SCAN+U", "program": "dft", "energy_above_hull_meV_per_atom": 86, "magnetic_order": "ferromagnetic", "kind_of_order_is_decided_in_this_method": false}, "notes_on_the_results": {"notes": ["By Löwdin's projections, Co's d orbitals hold 7.29 electrons, and dxy + dx²−y² − (dxz + dyz)/2 − dz² is +0.23, with z along the axis of Vzz. These counts move charge from anions to cations, so they compare only between sites with like neighbours, and to about 0.03 electron. A positive imbalance makes Vzz more positive, but uneven p orbitals, which aren't counted, often outweigh it.", "The gradients are those of the magnetic state, whose order, uneven filling of the orbitals or slight distortion can give a site a gradient or an asymmetry that the structure's symmetry forbids. Where it makes a site's atoms differ, the largest is given. Vzz runs from −0.13 to +0.12 at Mg6. An NQR line leaves out the hyperfine field of that order, which would split it.", "Where the asymmetry is near 1, Vzz's sign and axis say little.", "The remaining notes are on the crystal's structure and ground state.", "The magnetic order is undecided, since the lowest states are too close to rank with confidence. The spins lie 8.5 Å or more apart and hardly couple, so they would be paramagnetic at all but the lowest temperatures.", "The gap depends on the order: in r²SCAN+U and on the same k-points, another state, with opposed spins and no net moment, has a gap that is 0.29 eV wider.", "The electrons with a U may settle in several states, and this is the lowest that a search found in this cell."]}, "run_times": {"this_property": ["r²SCAN+U single point with electric field gradients (64 atoms, 54 k-points, spin-polarised): 2.2 min on 16 vCPUs (Intel Xeon).", "r²SCAN+U single point (64 atoms, 54 k-points, spin-polarised): 1.7 min on 16 vCPUs (Intel Xeon).", "Together these used 62 vCPU-minutes."]}}